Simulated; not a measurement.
{"series": "Ru(C2H5)Cl3* → Ru(C2H4)Cl3* + H*, on the clean faces of conductors", "what_changes": "the face", "about": "These values are gathered from the members' own records, and the series may have further members that aren't given here. A pair of members is compared in the methods that have both. The methods disagree on it if two put it in opposite orders, each by more than any stated margin, and it's otherwise too close to tell if one is within that margin. Signs are counted likewise. A percentage is null where the mean size is within the margin. Agreement between methods doesn't show that they're right.", "quantities": [{"quantity": "the reaction's energy, in eV", "methods_and_checks": ["Plane-wave PAW DFT. rev-vdW-DF2 made the structures and vibrations, from starts that learned potentials proposed, and r²SCAN+rVV10, optB88-vdW and RPBE are single points on those structures. optB88-vdW is close kin to rev-vdW-DF2, so their agreement shows little, and RPBE has no dispersion, so it binds large fragments too weakly. A star marks what is adsorbed. Each fragment is alone in its cell on a clean face, where a film that grows is crowded and rough. Energies are electronic, with no zero-point energy unless they say so. Against 9 binding energies of H, O and small molecules on Ru, Rh and Ir, derived from measurements, the mean absolute error was 0.33 eV (29% of the mean size) in rev-vdW-DF2, 0.49 (43%) in r²SCAN+rVV10, 0.33 (29%) in optB88-vdW and 0.29 (25%) in RPBE. In rev-vdW-DF2, all of them were too strong. RPBE's error is mostly that of NH₃ and two alkanes, which it binds too weakly or not at all. In rev-vdW-DF2, 7 differences between them of over 0.2 eV (0.61 on average) were 25% off, and 100% had the right sign. So rev-vdW-DF2 missed our pass mark (0.2 eV and 25%, with differences under 50% off and 85% right in sign). Trends between faces are barely tested. No measured case had a halogen, a precursor or a large ligand, or was on Mo or a compound. In all 26 whole reactions that were checked against tabulated enthalpies (of metal halides, carbonyls and RuO₄), all four methods put the way from the gaseous precursor to the film too far uphill, by a mean 1.6 to 1.9 eV a molecule (47% to 57% of the mean size). Their spread doesn't show this error, and how it's shared among the steps is unknown."], "members": [{"member": "Ru(0001)", "rev-vdW-DF2": -0.52, "r²SCAN+rVV10": -0.63, "optB88-vdW": -0.37, "RPBE": -0.12}, {"member": "RuAl(100)", "note": "Ru(C2H4)Cl3* had the program's warning on its electronic state: density in vacuum.", "rev-vdW-DF2": -0.02, "r²SCAN+rVV10": 0.24, "optB88-vdW": -0.1, "RPBE": -0.1}, {"member": "RuAl(110)", "rev-vdW-DF2": -0.26, "r²SCAN+rVV10": -0.35, "optB88-vdW": -0.18, "RPBE": -0.1}], "agreement": {"margin": 0.05, "all methods but RPBE": {"on_each_member's_sign": {"agree": 2, "disagree": 1}, "on_each_pair's_order": {"agree": 3, "disagree": 0}}, "all methods": {"on_each_member's_sign": {"agree": 2, "disagree": 1}, "on_each_pair's_order": {"agree": 0, "disagree": 0, "too_close_to_tell": 3}}, "r²SCAN+rVV10 against rev-vdW-DF2": {"on_each_member's_sign": {"agree": 2, "disagree": 0, "too_close_to_tell": 1}, "on_each_pair's_order": {"agree": 3, "disagree": 0}, "mean_difference": 0.02, "mean_absolute_difference_as_percent_of_the_mean_size": 57.5, "mean_absolute_difference_in_changes_between_members_as_percent_of_their_mean_size": 74.0}, "optB88-vdW against rev-vdW-DF2": {"on_each_member's_sign": {"agree": 2, "disagree": 0, "too_close_to_tell": 1}, "on_each_pair's_order": {"agree": 3, "disagree": 0}, "mean_difference": 0.05, "mean_absolute_difference_as_percent_of_the_mean_size": 38.8, "mean_absolute_difference_in_changes_between_members_as_percent_of_their_mean_size": 46.0}, "RPBE against rev-vdW-DF2": {"on_each_member's_sign": {"agree": 2, "disagree": 0, "too_close_to_tell": 1}, "on_each_pair's_order": {"agree": 0, "disagree": 0, "too_close_to_tell": 3}, "mean_difference": 0.16, "mean_absolute_difference_as_percent_of_the_mean_size": 80.0, "mean_absolute_difference_in_changes_between_members_as_percent_of_their_mean_size": 96.0}}}, {"quantity": "the barrier, as the rise from the reactants to the highest of them, the top and the products, in eV", "methods_and_checks": ["Plane-wave PAW DFT. rev-vdW-DF2 made the structures and vibrations, from starts that learned potentials proposed, and r²SCAN+rVV10, optB88-vdW and RPBE are single points on those structures. optB88-vdW is close kin to rev-vdW-DF2, so their agreement shows little, and RPBE has no dispersion, so it binds large fragments too weakly. A star marks what is adsorbed. Each fragment is alone in its cell on a clean face, where a film that grows is crowded and rough. Energies are electronic, with no zero-point energy unless they say so. Against 15 barriers of small molecules on Ru, Rh, Ir and NiAl, derived from measurements (three are those of functionals that match molecular beams, one of them RPBE), the mean absolute error was 0.41 eV (46% of the mean size) in rev-vdW-DF2, 0.50 (55%) in r²SCAN+rVV10, 0.35 (39%) in optB88-vdW and 0.16 (18%) in RPBE. On average rev-vdW-DF2 put the 7 from the gas 0.56 eV (77%) too low, the 5 splittings on the surface 0.29 eV (31%) too low and the 3 recombinations 0.28 eV (22%) too high. In rev-vdW-DF2, 29 differences between them of over 0.2 eV (0.87 on average) were 58% off, and 86% had the right sign. So rev-vdW-DF2 missed our pass mark (0.2 eV and 25%, with differences under 50% off and 85% right in sign). RPBE met it. Trends between faces are barely tested. No measured case had a halogen, a precursor or a large ligand, or was on Mo or a silicide. In all 26 whole reactions that were checked against tabulated enthalpies (of metal halides, carbonyls and RuO₄), all four methods put the way from the gaseous precursor to the film too far uphill, by a mean 1.6 to 1.9 eV a molecule (47% to 57% of the mean size). Their spread doesn't show this error, and how it's shared among the steps is unknown."], "members": [{"member": "Ru(0001)", "rev-vdW-DF2": 0.59, "r²SCAN+rVV10": 0.62, "optB88-vdW": 0.68, "RPBE": 0.89}, {"member": "RuAl(100)", "note": "Ru(C2H4)Cl3* had the program's warning on its electronic state: density in vacuum.", "rev-vdW-DF2": 1.48, "r²SCAN+rVV10": 1.61, "optB88-vdW": 1.53, "RPBE": 1.63}, {"member": "RuAl(110)", "rev-vdW-DF2": 0.59, "r²SCAN+rVV10": 0.49, "optB88-vdW": 0.77, "RPBE": 0.95}], "agreement": {"margin": 0.05, "all methods but RPBE": {"on_each_member's_sign": {"agree": 3, "disagree": 0}, "on_each_pair's_order": {"agree": 2, "disagree": 1}}, "all methods": {"on_each_member's_sign": {"agree": 3, "disagree": 0}, "on_each_pair's_order": {"agree": 2, "disagree": 1}}, "r²SCAN+rVV10 against rev-vdW-DF2": {"on_each_member's_sign": {"agree": 3, "disagree": 0}, "on_each_pair's_order": {"agree": 2, "disagree": 0, "too_close_to_tell": 1}, "mean_difference": 0.02, "mean_absolute_difference_as_percent_of_the_mean_size": 9.8, "mean_absolute_difference_in_changes_between_members_as_percent_of_their_mean_size": 25.8}, "optB88-vdW against rev-vdW-DF2": {"on_each_member's_sign": {"agree": 3, "disagree": 0}, "on_each_pair's_order": {"agree": 2, "disagree": 0, "too_close_to_tell": 1}, "mean_difference": 0.107, "mean_absolute_difference_as_percent_of_the_mean_size": 12.0, "mean_absolute_difference_in_changes_between_members_as_percent_of_their_mean_size": 14.6}, "RPBE against rev-vdW-DF2": {"on_each_member's_sign": {"agree": 3, "disagree": 0}, "on_each_pair's_order": {"agree": 2, "disagree": 0, "too_close_to_tell": 1}, "mean_difference": 0.27, "mean_absolute_difference_as_percent_of_the_mean_size": 30.5, "mean_absolute_difference_in_changes_between_members_as_percent_of_their_mean_size": 23.6}}}]}